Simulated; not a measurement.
{"formula": "C13H6F5N", "space_group": "P-1", "property": "effective masses", "method": {"name": "r²SCAN+rVV10 without spin–orbit coupling or phonons, as the bare bands' conductivity masses, averaged over each edge's carriers at 300 K", "program": "The DFT code and BoltzTraP2 26.3.1"}, "notes": ["A carrier's mass is the harmonic mean over directions.", "The distance to the next band is the least at one k-point, among the states within 0.1 eV of the edge.", "Coordinates of k are in the reciprocal axes of the conventional cell.", "The remaining notes are on the crystal's structure and ground state.", "In a crystal of molecules, the gap in r²SCAN+rVV10 was typically 35 to 45% narrower than by G₀W₀ in our tests."], "caution": "Some of these results are doubtful; see the notes after them.", "values": {"electron_mass_mₑ": 1.5, "electron_masses_by_direction_mₑ": {"at 5° from [011]": 0.75, "at 14° from [01−1]": 1.9, "at 3° from the normal to the bc plane": 6.8}, "electron_density_of_states_mass_mₑ": 1.9, "effective_density_of_conduction_states_at_300_K_per_cm3": 6.4e+19, "conduction_bottom_at": "zone-boundary point k = (0, 0.5, 0)", "distance_to_the_next_conduction_band_eV": 0.31, "hole_mass_mₑ": 3.5, "hole_masses_by_direction_mₑ": {"at 3° from c": 1.3, "at 7° from the normal to the ac plane": 13, "at 2° from the normal to the bc plane": 37}, "hole_density_of_states_mass_mₑ": 6.4, "effective_density_of_valence_states_at_300_K_per_cm3": 4.1e+20, "valence_top_at": "Γ", "distance_to_the_next_valence_band_eV": 0.0}, "structure": {"cell": {"a": 5.565, "b": 9.189, "c": 10.671, "alpha": 69.23, "beta": 82.59, "gamma": 82.9}, "sites": [["C", "2i", 0.0008, 0.3059, 0.1119], ["C", "2i", 0.0316, 0.0635, 0.6339], ["C", "2i", 0.0353, 0.8231, 0.1912], ["C", "2i", 0.0493, 0.1941, 0.9258], ["C", "2i", 0.0701, 0.717, 0.0051], ["C", "2i", 0.1058, 0.5733, 0.7149], ["C", "2i", 0.1087, 0.0827, 0.7451], ["C", "2i", 0.1089, 0.3615, 0.3431], ["C", "2i", 0.1544, 0.6004, 0.828], ["C", "2i", 0.2146, 0.2415, 0.1746], ["C", "2i", 0.2536, 0.7513, 0.2462], ["C", "2i", 0.268, 0.2669, 0.2877], ["C", "2i", 0.3148, 0.7775, 0.3578], ["H", "2i", 0.1417, -0.0096, 0.5835], ["H", "2i", 0.2207, 0.129, 0.9558], ["H", "2i", 0.2419, 0.6539, 0.0378], ["H", "2i", 0.2797, 0.0243, 0.7826], ["H", "2i", 0.3763, 0.6762, 0.2037], ["H", "2i", 0.4829, 0.7227, 0.4018], ["N", "2i", 0.1777, 0.8688, 0.4178], ["F", "2i", 0.1625, 0.3887, 0.4497], ["F", "2i", 0.2643, 0.4853, 0.6619], ["F", "2i", 0.363, 0.532, 0.8814], ["F", "2i", 0.3786, 0.1513, 0.1256], ["F", "2i", 0.473, 0.202, 0.3438]], "relaxed_in": "r²SCAN+rVV10", "starting_structure": "a measured one from the Crystallography Open Database"}, "ground_state": {"method": "r²SCAN+rVV10", "program": "dft", "energy_above_hull_meV_per_atom": 375, "magnetic_order": "none"}, "notes_on_the_results": {"notes": ["The remaining notes are on the crystal's structure and ground state.", "Its volume ends 9% smaller than in the measured structure from which it began. The calculation leaves out thermal and zero-point expansion."], "on_the_method": {"known_error": "We have no test on crystals of molecules or on bands as narrow as its holes', whose masses depend strongly on the functional, and whose real carriers often hop as small polarons."}}, "run_times": {"this_property": ["r²SCAN+rVV10 single point with band energies, 5 runs (50 atoms, 24 k-points): from 24 s (bands at 58 k-points) to 70 s (bands at 320 k-points) on 16 vCPUs (Intel Xeon), summing to 4.3 min.", "BoltzTraP2, band interpolation and Boltzmann transport (50 atoms, 6 bands, 582 irreducible k-points): 6 s on 4 vCPUs (AMD EPYC).", "Together these used 70 vCPU-minutes."]}}